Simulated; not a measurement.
{"formula": "RbCe2Cl6", "space_group": "C2/c", "property": "Bader charges", "method": {"name": "r²SCAN+U (U = 1 eV on Ce), with Bader's analysis of the density", "program": "our DFT code", "known_error": "In our tests on over 100 crystals, our DFT code's and VASP's mean charges of an element differed by 0.01 e in the median, and by about 0.3 e at most, in perchlorates, where our DFT code's match a calculation with all the electrons."}, "notes": ["A Bader charge is not an oxidation state: in a salt it's usually smaller, and in an alloy it also counts how the atoms share the space.", "Our own script averages the atoms' charges, and gives any maximum of the density on a bond between two like atoms of a non-metal or metalloid to those atoms.", "The remaining notes are on the crystal's structure and ground state.", "In our tests on UO₂, CeO₂ and CeF₃, the gap in r²SCAN+U was about 1 to 3 eV too narrow (against the measured gaps in Chen and Kaltsoyannis, J. Phys. Chem. C 126, 11426, 2022; Lukens et al., Chemical Science, 2023; and Itoh et al., Journal of Luminescence, 2009).", "r²SCAN+U can choose the wrong magnetic order, or give one to a crystal that really has none."], "caution": "The crystal's structure or ground state is in some doubt; see the notes after the results.", "values": {"mean_charges_e": {"Rb": 0.89, "Ce": 1.88, "Cl": -0.78}, "mean_basin_volumes_Å3": {"Rb": 28.0, "Ce": 21.0, "Cl": 31.2}}, "structure": {"cell": {"a": 17.839, "b": 8.968, "c": 8, "beta": 103.08}, "sites": [["Rb", "4e", 0, 0.1773, 0.25], ["Ce", "8f", 0.2418, 0.0044, 0.871], ["Cl", "8f", 0.1216, 0.0009, 0.0603], ["Cl", "8f", 0.1754, 0.3143, 0.3397], ["Cl", "8f", 0.1764, 0.3174, 0.8353]], "relaxed_in": "r²SCAN+U (U = 1 eV on Ce)", "starting_structure": "a guess, made by putting other elements into another crystal's structure, and relaxing or resizing it with learned potentials"}, "ground_state": {"method": "r²SCAN+U", "program": "our DFT code", "energy_above_hull_meV_per_atom": 0, "magnetic_order": "ferromagnetic", "kind_of_order_is_decided_in_this_method": false}, "notes_on_the_results": {"notes": ["The basins leave out 18% of the cell, where the density is under 0.001 electrons per bohr³.", "The remaining notes are on the crystal's structure and ground state.", "The lowest calculated mixture of competing phases rests on the fitted energy of Ce, with which that metal's compounds are usually off by 0.1 eV for each of its atoms, and seldom by over 0.3. Alloys and other metal-rich compounds of Ce are left out in r²SCAN+U, and one of them might lower the mixture.", "The magnetic order is undecided, since an order that lay near or below parallel spins in rougher runs has no final run on this structure.", "A distortion to a lower symmetry strains the crystal by up to 0.5% and shifts atoms by up to 0.06 Å, which is averaged out in the structure that is given."]}, "run_times": {"this_property": ["Our DFT code, r²SCAN+U single point with Bader charges (36 atoms, 36 k-points, spin-polarised): 11 min on 16 vCPUs (Intel Xeon)."]}}